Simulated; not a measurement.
{"formula": "MgIn8Sn2", "space_group": "P4/mmm", "property": "Bader charges", "method": {"name": "r²SCAN, with Bader's analysis of the density", "program": "our DFT code", "known_error": "In our tests on over 100 crystals, our DFT code's and VASP's mean charges of an element differed by 0.01 e in the median, and by about 0.3 e at most, in perchlorates, where our DFT code's match a calculation with all the electrons."}, "notes": ["Sites are numbered by element in the order of the structure's list, and are given only where an element's atoms differ by 0.05 e or more.", "A Bader charge is not an oxidation state: in a salt it's usually smaller, and in an alloy it also counts how the atoms share the space.", "Our own script averages the atoms' charges, and gives any maximum of the density on a bond between two like atoms of a non-metal or metalloid to those atoms.", "Electrons between the atoms, as in an electride, count as an atom's unless the density has a maximum there.", "The values leave out spin–orbit coupling.", "The remaining notes are on the crystal's structure and ground state.", "r²SCAN puts grey tin, the reference for Sn, about 0.1 eV per atom too far below white tin, the metal (against the real difference in Mehl et al., arXiv:2010.07168). So a metal's formation energy can be about 0.1 eV too high for each Sn atom, as our fit to measured intermetallics also finds, with a wide scatter. That changes its energy above the hull only where elemental Sn is a competing phase."], "values": {"mean_charges_e": {"Mg": 1.43, "In": -0.13, "Sn": -0.18}, "charges_of_unlike_sites_e": {"In1": 0.07, "In2": 0.0, "In3": -0.3}, "mean_basin_volumes_Å3": {"Mg": 7.9, "In": 29.0, "Sn": 28.8}}, "structure": {"cell": {"a": 5.244, "c": 10.822}, "sites": [["Mg", "1a", 0, 0, 0], ["In", "2e", 0, 0.5, 0.5], ["In", "2h", 0.5, 0.5, 0.3194], ["In", "4i", 0, 0.5, 0.1437], ["Sn", "2g", 0, 0, 0.3094]], "relaxed_in": "r²SCAN", "starting_structure": "a calculated one from the Alexandria database"}, "ground_state": {"method": "r²SCAN", "program": "our DFT code", "energy_above_hull_meV_per_atom": 109, "magnetic_order": "none"}, "run_times": {"this_property": ["Our DFT code, r²SCAN single point with Bader charges (11 atoms, 294 k-points): 26 s on 4 vCPUs (Intel Xeon)."]}}